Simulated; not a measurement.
{"formula": "LiCo(PO4)F", "space_group": "P-1", "property": "magnetic ordering temperature, exchange couplings and magnons", "method": {"name": "r²SCAN+U (U = 2.3 eV on Co) fit to collinear orders' energies, with a classical Monte Carlo", "program": "The DFT code and UppASD 6.0.2", "known_error": "On oxides and fluorides with a U it was mostly too low, and came within a quarter of the measured ordering temperature for 7 of 9 in our first test but only 1 of 11 in a second, where it gave 0.1 to 2 times the measured one, and it was far too high for a ferromagnetic iodide."}, "notes": ["These values belong to the calculated collinear order, which may well not be the real one, and another order would have others.", "The couplings are from the energies of collinear orders, with the relaxed crystal held. 27 runs were made, in cells of up to 32 atoms. The k-meshes have 30 to 60 points.", "The magnons are from linear spin-wave theory without anisotropy.", "The Curie–Weiss temperature is much rougher than an ordering temperature, and can have the wrong sign where couplings compete.", "A coupling's neighbours are the number of such pairs that an atom of its first site has, on average.", "With the same couplings, quantum spins S would have mean-field and Curie–Weiss temperatures (S + 1)/S times as large as these classical ones.", "With a U the couplings and magnons may still be too strong. Classical spins order too low, which can hide that in the temperature.", "An element's sites are numbered as they come in the structure.", "The remaining notes are on the crystal's structure and ground state.", "In our tests on oxides, the gap in r²SCAN with a U missed measured ones by 0.5 eV on average, and was about as often too wide as too narrow.", "r²SCAN+U can choose the wrong magnetic order, or give one to a crystal that really has none."], "structure": {"cell": {"a": 5.099, "b": 5.276, "c": 7.27, "alpha": 110.36, "beta": 105.13, "gamma": 98.62}, "sites": [["Li", "2i", 0.0709, 0.4315, 0.8083], ["Co", "1a", 0, 0, 0], ["Co", "1h", 0.5, 0.5, 0.5], ["P", "2i", 0.4471, 0.1242, 0.7668], ["O", "2i", 0.2324, 0.767, 0.1131], ["O", "2i", 0.2921, 0.1522, 0.9271], ["O", "2i", 0.341, 0.3128, 0.6614], ["O", "2i", 0.3693, 0.8187, 0.6115], ["F", "2i", 0.132, 0.3312, 0.2688]], "relaxed_in": "r²SCAN+U (U = 2.3 eV on Co)", "starting_structure": "a calculated one from the Materials Project"}, "values": {"neel_temperature_K": 84, "mean_field_temperature_K": 140, "curie_weiss_temperature_K": -158, "model_keeps_the_order": true, "magnon_bandwidth_meV": 20, "fastest_magnon_speed_km_per_s": 9.2, "slowest_magnon_speed_km_per_s": 2.7, "mean_spins_with_what_they_induce_μB": {"Co1": 4.0, "Co2": 4.0}, "chief_couplings": [{"pair": "Co1–Co2", "distance_Å": 3.63, "neighbours": 2, "spins": "opposed", "J_meV": -11.7}, {"pair": "Co1–Co2", "distance_Å": 5.18, "neighbours": 2, "spins": "parallel", "J_meV": -1.6}, {"pair": "Co1–Co2", "distance_Å": 5.52, "neighbours": 2, "spins": "parallel", "J_meV": 0.42}, {"pair": "Co1–Co2", "distance_Å": 6.01, "neighbours": 2, "spins": "opposed", "J_meV": -4.7}, {"pair": "Co1–Co1", "distance_Å": 5.1, "neighbours": 2, "spins": "opposed", "J_meV": -1.9}, {"pair": "Co1–Co1", "distance_Å": 5.28, "neighbours": 2, "spins": "opposed", "J_meV": -0.08}, {"pair": "Co1–Co1", "distance_Å": 7.25, "neighbours": 2, "spins": "parallel", "J_meV": -0.08}, {"pair": "Co2–Co2", "distance_Å": 5.1, "neighbours": 2, "spins": "opposed", "J_meV": 0.05}, {"pair": "Co2–Co2", "distance_Å": 5.28, "neighbours": 2, "spins": "opposed", "J_meV": -3.7}]}, "ground_state": {"method": "r²SCAN+U", "program": "dft", "energy_above_hull_meV_per_atom": 18, "magnetic_order": "antiferromagnetic", "kind_of_order_is_decided_in_this_method": false}, "notes_on_the_results": {"notes": ["They are fitted to E = −Σ J e·e over pairs of unit vectors, so a positive J favours parallel spins. There are 16 couplings, out to 7.3 Å, which take in those of longer bonds. Of the couplings, 7 are too small to tell from none, and taken as none. The fit has no separate term for 2 bonds within that reach, the shortest at 7.17 Å, so their couplings are either missing or taken in by others. The fit misses the energies by 0.04 meV per spin, where those energies span 39 meV per spin.", "All of one atom's couplings add up to: Co1 +34.3, Co2 +38.0 meV. In such a sum each counts as positive where it favours this order. In the model, parallel spins lie 39 meV per spin above this order, with the structure held.", "In the model this order is stable against every small turn, so no spiral, canting or other order lies lower."]}, "run_times": {"this_property": ["r²SCAN+U single point, 27 runs (spin-polarised): from 9 s (32 atoms, 36 k-points) to 57 s (32 atoms, 48 k-points) on 16 vCPUs, summing to 11 min.", "UppASD, classical Heisenberg Monte Carlo temperature scan with the model's ground state and spin waves (4 spins and 26 couplings per cell, supercells of some thousands of spins): 15 s on 16 vCPUs (Intel Xeon).", "Together these used 2.9 vCPU-hours."]}}